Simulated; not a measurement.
{"formula": "HfFeSi", "space_group": "Pnma", "property": "magnetic ground state among collinear orders", "method": {"name": "r²SCAN", "program": "dft", "known_error": "On metals of V to Ni other than oxides and halides in our tests, it told rightly whether a magnet has a net moment or is an antiferromagnet in 82 of 96, made strong magnets' net moments 14% too large on average, and gave moments to 13 of 22 that have no magnetic order. Its competing phases and elements may have used one too. Put on one zero, their energies agreed within 0.13 meV per atom in nine of ten, but about one magnetic run in fifty ended in another state."}, "notes": ["The moments are spins alone, and a site's is that within a sphere whose radius is about 0.4 of its atom's shortest bond.", "The values with spin–orbit coupling rest on a further run, with no atom moved and the spins started along c. All the others leave it out.", "Moments that are too large can reverse the polarisation's sign, as they do in iron.", "In our tests r²SCAN made most magnetic metals' net moments too large, a few by over half. A weak moment can be several times too large, and even a large one may not be real."], "caution": "Some of these results are doubtful; see the notes after them.", "values": {"magnetic_order": "ferromagnetic", "kind_of_order_is_decided_in_this_method": true, "net_moment_μB_per_formula_unit": 2.0, "magnetisation_T": 0.52, "site_moments_μB": {"Hf": -0.09, "Fe": 2.25}, "spin_polarisation_at_fermi_level_percent": -70, "with_spin_orbit": {"sizes_of_spin_moments_μB": {"Fe": 2.25}, "net_spin_moment_μB_per_formula_unit": 2.01}, "without_it_on_the_same_k_points": {"sizes_of_spin_moments_μB": {"Fe": 2.25}, "net_spin_moment_μB_per_formula_unit": 2.01}, "list_of_orders": [{"order": "parallel spins", "energy_meV_per_magnetic_atom": 0}, {"order": "spins opposed in none of the Fe–Fe pairs at 2.65 Å and all at 4.35 Å", "energy_meV_per_magnetic_atom": 35}, {"order": "spins opposed in none of the Fe–Fe pairs at 2.65 Å and half at 4.35 Å", "energy_meV_per_magnetic_atom": 59}, {"order": "spins opposed in half of the Fe–Fe pairs at 2.65 Å and all at 4.35 Å", "energy_meV_per_magnetic_atom": 160}, {"order": "spins opposed in all of the Fe–Fe pairs at 2.65 Å and all at 4.35 Å", "energy_meV_per_magnetic_atom": 164}]}, "structure": {"cell": {"a": 6.523, "b": 3.618, "c": 7.575}, "sites": [["Hf", "4c", -0.0339, 0.25, 0.1757], ["Fe", "4c", 0.3687, 0.25, 0.9398], ["Si", "4c", 0.236, 0.25, 0.6265]], "relaxed_in": "r²SCAN", "starting_structure": "a calculated one from the Materials Project"}, "ground_state": {"method": "r²SCAN", "program": "dft", "energy_above_hull_meV_per_atom": 0}, "notes_on_the_results": {"notes": ["By their coarse meshes of k-points, the list's energies can be several meV off.", "The polarisation is averaged over about 0.1 eV, and is negative since it favours the minority spin.", "This is the lowest state found from 31 collinear starts. The list's distances and energies, per Fe, are from rougher runs with fewer k-points, on one structure close to the final one. One opposed order ends in a cell of another shape, which differs from this one by a strain of up to 9%, and lies 132 meV per Fe above this state. That isn't a coupling of the spins. The list leaves out further states, from +200 up."]}}